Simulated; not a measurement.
{"material": "amorphous SiO₂/largely crystalline HfO₂ with an oxide layer of 75% Zr and 25% Ge", "family": "dipole layers between amorphous silica and largely crystalline hafnia", "design": {"dopant": "Zr", "codopant": "Ge", "share": 25}, "added_cations_1e14_per_cm2": {"Ge": 1.81, "Zr": 5.44}, "method": "Learned potentials made this structure. NEP89 quenched the two films, and PET-MAD relaxed them, and then, with every mass set to 25 u, melted the middle of the stack at 5000 K, held it at 3200 K for 4.5 ps, cooled it to 1400 K in 9 ps and then to 100 K, and relaxed it. r²SCAN at 500 eV (PAW, Γ point, dipole correction) then relaxed it for up to 12 steps, towards 0.12 eV/Å. Atoms tagged 0 stayed where the potentials put them, and those tagged 2 moved as one body. The undoped stacks' and crystalline oxides' values were calculated beforehand in the DFT code, with the same PAW files. A threshold shift is the vacuum step of a blank, which is the same stack with a layer of HfO₂, less this stack's.", "check_against_measurements": "This method missed its check: for six elements, differences between mean shifts were 0.32 V off, where 0.25 was allowed and predicting no change gives 0.44. That supports a large change's direction, and not its size. The other quantities are unchecked. No measured shift was compared for Ge. No measured shift was compared for Zr.", "limits": "There is no silicon channel, gate metal or fixed charge, and the layer was put at the interface by hand. The potentials have no explicit long-range electrostatics. PET-MAD's energies favour large dipoles more than r²SCAN's do, so it probably exaggerates differences between layers. The slab's free faces can set its gap. The melt's height is fixed by an assumed volume for each oxide, which the added thickness mostly repeats.", "note": "This is one small glass. Its step scatters from glass to glass by 0.6 to 1.2 V, depending on the layer, so only the mean of many is a prediction. A state's shares are as the DFT code divides it among the atoms, and another division would give other shares.", "zero_of_the_shifts": "The blank only adds HfO₂ to HfO₂, which should shift nothing, yet its vacuum step lies 0.26 ± 0.05 V from that of the stack with no layer, for an unknown cause. So the zero of these shifts is unsure by about that much, and those from the blank were mostly more negative than the measured ones. This layer's mean shift is negative from the blank and positive from the stack with no layer, so the calculation doesn't show which way it moves a threshold.", "threshold_shift_of_all_cells_V": {"mean": -0.097, "standard_error": 0.07, "cells": 127, "mean_from_the_stack_with_no_layer": 0.168}, "r2SCAN": {"vacuum_step_hafnia_less_silica_eV": -1.418, "slab_gap_eV": 4.176, "highest_filled_state_shares": {"Si": 0.0, "O": 0.95, "Hf": 0.02, "Zr": 0.02, "Ge": 0.01}, "lowest_empty_state_shares": {"Si": 0.06, "O": 0.56, "Hf": 0.06, "Zr": 0.08, "Ge": 0.24}, "threshold_shift_V": -0.366, "largest_force_left_eV_per_angstrom": 0.062, "dopants": {"Ge": {"effective_coordination_number": 3.9, "oxygen_bond_angstrom": 1.761, "share_of_its_oxygens_on_Si": 0.5, "share_of_its_oxygens_on_Hf": 0.38}, "Zr": {"effective_coordination_number": 4.98, "oxygen_bond_angstrom": 2.055, "share_of_its_oxygens_on_Si": 0.36, "share_of_its_oxygens_on_Hf": 0.57}}, "Si_O_Si_bridges": 40, "oxygens_on_one_Si": 16, "O_O_bonds": 0}, "structure_from_the_learned_potentials": {"cell_angstrom": [10.5, 10.5, 29.0], "elements": "Si Si Si O O Si O Si O O O O O Si O Si O Si O O O Si O O Si O O O O O Si Si Si O Si Si O Si O O O O Si O Si O O O O O Si Si O O O Si Si O O O Si O O Si O O O O O O O O O O Hf O Hf Hf Hf O O Hf O O O O O O Hf Hf O Hf Hf O O Hf Hf O O Hf Hf Hf O O O Hf O Hf O Hf Hf O O O O O Hf O O Hf O O O O O O O O O O Hf O O O O O Hf O O Hf O O O Hf Zr Zr O O O Ge O O O O O Ge Zr Zr O Zr O O O Zr O O O O", "tags": "011111111000010101011101111100100011001111100111110000000001000010010111211122221121122112212122121221212111221211121122111121211211222121222221111111111111111111111111", "positions_angstrom": [[6.223, 4.49, 6.423], [6.025, 4.42, 9.462], [8.363, 2.822, 10.363], [3.727, 2.507, 12.221], [7.428, 8.74, 13.531], [1.852, 5.818, 10.036], [1.043, 5.006, 8.937], [6.98, 7.226, 12.858], [0.904, 7.033, 10.711], [4.187, 0.811, 5.773], [7.568, 8.087, 5.875], [6.368, 3.982, 7.951], [7.666, 4.291, 5.676], [2.71, 6.708, 16.677], [9.73, 7.758, 7.356], [3.975, 9.728, 11.032], [4.166, 2.169, 7.967], [1.867, 4.525, 15.001], [9.373, 4.705, 7.61], [8.178, 2.163, 11.803], [4.128, 1.738, 14.806], [10.435, 0.231, 14.021], [4.89, 8.663, 6.228], [1.494, 10.28, 13.921], [4.184, 6.044, 13.323], [5.524, 5.942, 9.63], [3.188, 7.202, 12.811], [7.063, 10.302, 10.697], [3.679, 10.112, 8.066], [10.27, 10.38, 7.083], [7.489, 0.186, 9.17], [9.988, 9.17, 8.097], [6.169, 7.696, 6.684], [6.127, 0.39, 8.248], [5.962, 7.482, 9.86], [3.93, 3.888, 11.382], [9.416, 6.224, 5.326], [9.2, 7.764, 5.821], [9.831, 3.41, 10.027], [2.569, 4.694, 10.967], [4.417, 0.131, 16.645], [8.113, 6.132, 13.186], [1.754, 8.191, 9.855], [8.571, 9.499, 8.774], [10.389, 3.931, 8.622], [4.842, 8.548, 10.363], [8.152, 1.668, 9.217], [7.368, 4.094, 10.279], [2.76, 7.0, 9.281], [8.889, 4.522, 16.119], [9.216, 4.729, 5.98], [3.746, 9.859, 6.446], [6.428, 7.874, 8.307], [5.076, 3.48, 5.818], [2.205, 9.547, 5.906], [0.645, 10.102, 5.75], [0.906, 2.618, 6.081], [0.977, 9.071, 8.717], [0.717, 1.18, 5.278], [4.824, 3.525, 10.089], [3.995, 2.358, 6.347], [5.842, 6.102, 6.385], [2.51, 2.918, 5.955], [4.596, 0.791, 8.729], [4.306, 0.651, 10.295], [0.59, 2.769, 7.701], [10.373, 3.712, 5.404], [2.425, 9.261, 10.884], [10.183, 8.895, 5.055], [2.602, 7.973, 15.704], [4.213, 10.152, 12.6], [4.753, 4.948, 12.274], [9.759, 4.715, 22.123], [2.687, 9.316, 18.468], [4.805, 4.689, 18.046], [0.248, 7.366, 14.035], [1.01, 0.58, 22.416], [6.259, 8.489, 23.513], [2.755, 3.242, 23.515], [6.259, 9.962, 22.124], [8.044, 6.113, 20.267], [8.349, 4.946, 18.035], [6.258, 1.99, 21.93], [9.644, 9.788, 15.105], [6.319, 0.959, 18.248], [4.507, 1.946, 23.888], [1.008, 1.95, 23.888], [4.552, 0.946, 20.291], [6.383, 2.167, 19.866], [9.758, 3.244, 23.515], [2.76, 9.965, 22.129], [9.81, 2.284, 19.784], [6.255, 3.241, 23.515], [9.848, 6.193, 18.314], [1.008, 7.198, 23.889], [9.762, 8.493, 23.517], [2.953, 2.608, 19.887], [2.759, 1.993, 21.93], [9.524, 1.074, 18.159], [4.508, 0.579, 22.415], [4.506, 5.827, 22.408], [5.992, 1.382, 16.072], [6.262, 7.239, 21.926], [4.504, 8.655, 20.174], [8.004, 1.946, 23.886], [2.743, 1.344, 16.316], [6.148, 8.811, 18.352], [1.071, 4.989, 18.668], [8.009, 7.196, 23.882], [1.008, 5.832, 22.412], [2.721, 7.731, 19.918], [1.004, 4.393, 23.942], [7.943, 3.385, 19.363], [2.157, 6.824, 18.202], [1.057, 3.436, 20.103], [4.507, 4.387, 23.936], [9.687, 7.547, 19.85], [4.479, 6.14, 20.065], [9.764, 1.995, 21.932], [2.759, 8.491, 23.515], [5.346, 3.123, 16.934], [9.703, 8.981, 18.228], [0.839, 0.868, 20.173], [8.044, 0.869, 20.273], [8.007, 4.388, 23.938], [7.957, 8.629, 20.028], [9.761, 9.965, 22.128], [4.853, 3.458, 19.793], [10.154, 3.568, 18.079], [6.258, 4.712, 22.123], [0.826, 10.16, 18.545], [1.011, 0.54, 16.667], [4.51, 7.194, 23.882], [2.757, 7.242, 21.928], [9.769, 7.244, 21.929], [2.904, 1.449, 18.316], [8.007, 5.827, 22.411], [10.229, 1.758, 14.483], [2.755, 4.715, 22.126], [8.008, 0.577, 22.415], [4.51, 9.636, 23.94], [8.007, 9.637, 23.941], [1.011, 9.641, 23.945], [6.218, 7.306, 19.78], [9.474, 5.886, 14.594], [7.754, 0.353, 12.437], [6.902, 7.425, 11.224], [6.528, 5.799, 18.209], [4.176, 6.099, 16.789], [4.546, 1.298, 13.197], [0.901, 8.672, 20.114], [7.255, 9.949, 16.28], [7.87, 2.045, 16.092], [1.03, 6.113, 20.332], [3.266, 5.118, 14.357], [8.166, 8.869, 15.25], [4.54, 10.114, 18.67], [1.885, 8.291, 13.887], [8.464, 7.268, 15.792], [9.727, 2.318, 16.32], [0.54, 4.63, 14.118], [1.566, 5.558, 16.286], [6.266, 1.121, 13.716], [7.902, 9.975, 18.483], [2.868, 4.157, 18.457], [1.949, 3.099, 15.764], [5.592, 6.834, 13.654], [9.66, 10.446, 12.622]]}, "structure_after_r2SCAN": {"cell_angstrom": [10.5, 10.5, 29.0], "elements": "Si Si Si O O Si O Si O O O O O Si O Si O Si O O O Si O O Si O O O O O Si Si Si O Si Si O Si O O O O Si O Si O O O O O Si Si O O O Si Si O O O Si O O Si O O O O O O O O O O Hf O Hf Hf Hf O O Hf O O O O O O Hf Hf O Hf Hf O O Hf Hf O O Hf Hf Hf O O O Hf O Hf O Hf Hf O O O O O Hf O O Hf O O O O O O O O O O Hf O O O O O Hf O O Hf O O O Hf Zr Zr O O O Ge O O O O O Ge Zr Zr O Zr O O O Zr O O O O", "tags": "011111111000010101011101111100100011001111100111110000000001000010010111211122221121122112212122121221212111221211121122111121211211222121222221111111111111111111111111", "positions_angstrom": [[6.223, 4.49, 6.423], [6.045, 4.426, 9.46], [8.374, 2.835, 10.357], [3.727, 2.487, 12.152], [7.538, 8.76, 13.464], [1.882, 5.821, 10.013], [1.05, 5.005, 8.934], [7.085, 7.258, 12.787], [0.943, 7.033, 10.707], [4.187, 0.811, 5.773], [7.568, 8.087, 5.875], [6.368, 3.982, 7.951], [7.666, 4.291, 5.676], [2.847, 6.846, 16.496], [9.73, 7.758, 7.356], [4.008, 9.724, 11.034], [4.166, 2.169, 7.967], [1.986, 4.59, 14.91], [9.373, 4.705, 7.61], [8.196, 2.186, 11.798], [4.249, 1.952, 14.709], [10.574, 0.294, 13.845], [4.89, 8.663, 6.228], [1.629, 10.347, 13.72], [4.317, 6.037, 13.243], [5.527, 5.942, 9.639], [3.331, 7.17, 12.668], [7.073, 10.323, 10.691], [3.679, 10.112, 8.066], [10.27, 10.38, 7.083], [7.494, 0.2, 9.162], [9.988, 9.17, 8.097], [6.169, 7.696, 6.684], [6.127, 0.39, 8.248], [5.976, 7.48, 9.846], [3.969, 3.877, 11.346], [9.416, 6.224, 5.326], [9.2, 7.764, 5.821], [9.849, 3.404, 10.028], [2.629, 4.717, 10.938], [4.614, 0.28, 16.502], [8.235, 6.17, 13.059], [1.773, 8.19, 9.84], [8.571, 9.499, 8.774], [10.389, 3.931, 8.622], [4.858, 8.545, 10.354], [8.148, 1.686, 9.205], [7.396, 4.12, 10.27], [2.769, 7.01, 9.237], [9.065, 4.592, 15.954], [9.216, 4.729, 5.98], [3.746, 9.859, 6.446], [6.428, 7.874, 8.307], [5.076, 3.48, 5.818], [2.205, 9.547, 5.906], [0.645, 10.102, 5.75], [0.906, 2.618, 6.081], [0.977, 9.071, 8.717], [0.717, 1.18, 5.278], [4.859, 3.5, 10.059], [3.995, 2.358, 6.347], [5.842, 6.102, 6.385], [2.51, 2.918, 5.955], [4.596, 0.791, 8.729], [4.316, 0.644, 10.292], [0.59, 2.769, 7.701], [10.373, 3.712, 5.404], [2.45, 9.241, 10.9], [10.183, 8.895, 5.055], [2.708, 8.069, 15.478], [4.252, 10.159, 12.598], [4.854, 4.893, 12.23], [9.955, 4.928, 21.959], [2.886, 9.489, 18.31], [5.0, 4.903, 17.907], [0.378, 7.432, 13.835], [1.206, 0.793, 22.252], [6.455, 8.702, 23.349], [2.951, 3.455, 23.351], [6.455, 10.175, 21.96], [8.236, 6.315, 20.116], [8.53, 5.109, 17.843], [6.454, 2.203, 21.766], [9.803, 9.832, 14.924], [6.507, 1.128, 18.088], [4.703, 2.158, 23.724], [1.204, 2.163, 23.724], [4.747, 1.145, 20.127], [6.573, 2.358, 19.699], [9.954, 3.457, 23.352], [2.956, 10.178, 21.966], [10.004, 2.465, 19.619], [6.451, 3.454, 23.351], [10.023, 6.342, 18.159], [1.205, 7.411, 23.725], [9.958, 8.706, 23.353], [3.151, 2.801, 19.725], [2.955, 2.206, 21.766], [9.735, 1.236, 18.003], [4.704, 0.792, 22.251], [4.702, 6.04, 22.245], [6.167, 1.573, 15.954], [6.458, 7.452, 21.762], [4.693, 8.848, 20.033], [8.2, 2.159, 23.722], [2.894, 1.439, 16.195], [6.341, 8.983, 18.212], [1.253, 5.151, 18.512], [8.205, 7.409, 23.718], [1.204, 6.045, 22.248], [2.916, 7.906, 19.742], [1.2, 4.606, 23.778], [8.125, 3.57, 19.187], [2.312, 7.008, 18.021], [1.25, 3.622, 19.954], [4.703, 4.6, 23.772], [9.878, 7.716, 19.683], [4.661, 6.336, 19.871], [9.96, 2.208, 21.768], [2.955, 8.704, 23.351], [5.601, 3.33, 16.82], [9.887, 9.129, 18.064], [1.031, 1.057, 20.015], [8.235, 1.074, 20.111], [8.203, 4.601, 23.774], [8.157, 8.828, 19.878], [9.957, 10.178, 21.964], [5.054, 3.657, 19.64], [10.34, 3.732, 17.93], [6.454, 4.925, 21.959], [1.005, 10.311, 18.408], [1.186, 0.599, 16.5], [4.706, 7.407, 23.718], [2.953, 7.455, 21.764], [9.965, 7.457, 21.765], [3.074, 1.621, 18.166], [8.203, 6.04, 22.247], [10.39, 1.818, 14.319], [2.951, 4.928, 21.963], [8.204, 0.79, 22.251], [4.707, 9.848, 23.776], [8.203, 9.85, 23.777], [1.207, 9.854, 23.781], [6.423, 7.502, 19.623], [9.63, 5.957, 14.429], [7.836, 0.352, 12.403], [6.965, 7.464, 11.163], [6.724, 5.996, 18.057], [4.324, 6.262, 16.616], [4.607, 1.331, 13.141], [1.091, 8.855, 19.953], [7.466, 10.034, 16.174], [8.074, 2.106, 15.903], [1.23, 6.308, 20.165], [3.404, 5.135, 14.295], [8.338, 8.923, 15.159], [4.739, 10.283, 18.528], [2.014, 8.356, 13.643], [8.653, 7.314, 15.678], [9.926, 2.46, 16.143], [0.691, 4.684, 13.986], [1.703, 5.668, 16.159], [6.326, 1.136, 13.643], [8.104, 10.154, 18.324], [3.063, 4.335, 18.303], [1.99, 3.18, 15.705], [5.717, 6.823, 13.582], [9.767, 10.502, 12.459]]}, "run_times": ["melt and quench of 2 cells with the learned potential PET-MAD, 64 runs (168 atoms): 2,061 to 4,903 s each on 4 vCPUs (AMD EPYC, Intel Xeon).", "r²SCAN relaxation, 128 runs (168 atoms): 101 to 600 s each on 16 vCPUs (AMD EPYC, Intel Xeon).", "HSE06 single point, 4 runs (168 atoms): 434 to 776 s each on 16 vCPUs (AMD EPYC, Intel Xeon)."]}